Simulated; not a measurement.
{"title": "The residual resistivity of TaSi2 (C40) with Si on sites of Ta, 3.2 for each 100 of all its sites, which is 10% of its Ta sites", "composition, at.%": {"Ta": 30.2, "Si": 69.8}, "the perfect crystal": "TaSi2 (C40), P6_222 (180)", "series": ["The residual resistivity of TaSi2 (C40) with Si on sites of Ta", "The residual resistivity of TaSi2 (C40) with defects, about 3 for each 100 of all the crystal's sites", "The residual resistivity of silicides with Si on sites of the other element, about 3 for each 100 of all the crystal's sites"], "method": "The Kubo–Greenwood formula, summed by our own script on the levels and velocities of plane-wave PAW DFT in VASP 6.6.1, in r²SCAN, PBEsol and LDA, all on structures that PBEsol relaxed at 400 eV on 2×2×2 k-points. Each method has one self-consistent run on each cell, on 8 other inequivalent k-points, at 400 eV, with a Gaussian smearing of 0.1 eV and the PBE PAW datasets Si and Ta. The runs have no spin, and no moments were tried. A periodic cell conducts perfectly by itself, so each one's conductivity, as a mean over directions, was summed with an added scattering rate η of 0.1 to 0.5 eV (a Lorentzian's half width), and fitted to 1/(ρ + aη) + cη. The result is the cells' mean ρ, and the extrapolation is our own. The atoms are at rest, so it leaves out phonons, as well as grain boundaries, surfaces, spin–orbit coupling and localisation beyond the cell.", "structures found by": "Three supercells of different shapes each had 63 Ta and 126 Si sites. In each, 6 random Ta atoms were replaced by Si. Each cell was shaken and relaxed on the learned potential PET-MAD, and PBEsol then relaxed its atoms and its cell. The disorder is frozen in, and wasn't annealed. We didn't calculate whether the crystal would hold so much, or would hold it in this form, so a real film may instead have other defects, clusters or a second phase.", "our tests": "We compared about 680 of our results with about 3 defects for each 100 sites, in PBEsol, with the dilute limit by another method and program, which they needn't match exactly. In hosts with ample carriers, about 530 defects with no spin gave a median of 0.99 times that limit, with four fifths between 0.78 and 1.22 times, and all between 0.3 and 2.5. Another 70 weak scatterers, whose limit is under 5 µΩ·cm, gave 0.8 to 2.3 times, and 34 that were run with spin 0.2 to 1.9. In semimetals and other hosts with few carriers, 46 gave 0.1 to 3.3 times. That leaves out the cases that we call unresolved and ten whose guests lay in another place, and no larger amount was compared. The functionals share these errors, so their spread is no bound on them.", "lab check": "This method narrowly passed its lab check on crystals. r²SCAN (or PBEsol, for three with moments) was off by a factor of 1.32 on average, where our limit for passing is 1.35, against the measured residual resistivities of 21 crystals with 2 to 26% of vacancies or solutes. It gave 0.6 to 1.3 times the measured value, but 3.5 times for one nitride whose perfect crystal is unstable. It put in the right order all ten pairs that differ only in amount, and whose measured values differ by over 20%. None had interstitials or exchanged atoms, and none was of NiAl, TiN, Ru, Mo, Rh or Ir.", "doubts": ["Some of these results are doubtful; see the notes after them."], "results": {"r²SCAN": {"the residual resistivity, in µΩ·cm": 153, "the same from each cell alone, µΩ·cm": [157, 163, 140], "the same from η of 0.2 to 0.6 eV, µΩ·cm": 159, "the same for the perfect crystal, which should give zero, µΩ·cm": 5.6, "states at the Fermi level, per eV and atom": 0.3, "the perfect crystal's states there": 0.34}, "PBEsol": {"the residual resistivity, in µΩ·cm": 145, "the same from each cell alone, µΩ·cm": [147, 154, 133], "the same from η of 0.2 to 0.6 eV, µΩ·cm": 152, "the same for the perfect crystal, which should give zero, µΩ·cm": 6.5, "states at the Fermi level, per eV and atom": 0.32, "the perfect crystal's states there": 0.38}, "LDA": {"the residual resistivity, in µΩ·cm": 146, "the same from each cell alone, µΩ·cm": [149, 156, 134], "the same from η of 0.2 to 0.6 eV, µΩ·cm": 153, "the same for the perfect crystal, which should give zero, µΩ·cm": 6.4, "states at the Fermi level, per eV and atom": 0.32, "the perfect crystal's states there": 0.37}}, "the methods' range, as % of their mean": 5, "the resistivity over the number of defects for each 100 of all the sites, µΩ·cm": {"r²SCAN": 48, "PBEsol": 46, "LDA": 46}, "each element's rough share of the states at the Fermi level within the atoms' spheres, in r²SCAN, %": {"Ta": 78, "Si": 22}, "the relaxed cells, in PBEsol": {"density, g/cm³": 8.58, "the perfect crystal's density, g/cm³": 9.16, "swelling over the perfect crystal with as many sites, % by volume (unsure by 0.5 points or more)": 0.3, "the largest principal strain of any cell against the perfect crystal, at equal volumes, % (unsure by up to 2 points)": 0.4, "rms move of the atoms from their sites, Å": 0.13, "shortest and typical distance from an atom of the first element to the nearest of the second, Å": {"Ta–Ta": [3.17, 3.21], "Ta–Si": [2.55, 2.59], "Si–Si": [2.39, 2.54]}}, "the first cell": {"vectors, Å": [[-11.883, 4.137, 0.027], [2.399, 4.116, -13.159], [-7.112, -12.404, -6.582]], "atoms, Å": [["Si", -10.15, -2.36, -14.23], ["Si", -9.49, -1.32, -16.39], ["Si", -13.11, -0.66, -14.21], ["Si", -12.98, -4.82, -5.44], ["Si", -11.8, -2.73, -16.41], ["Si", -8.06, -3.59, -14.24], ["Si", -13.02, -7.48, -5.52], ["Si", -7.14, -5.45, -9.87], ["Si", -10.72, -4.83, -7.61], ["Si", -8.34, -4.86, -12.04], ["Si", -9.5, -6.96, -9.86], ["Si", -5.91, -7.55, -7.7], ["Si", -8.38, -7.62, -12.07], ["Si", -4.71, -4.76, -16.44], ["Si", -4.7, -1.32, -16.43], ["Si", -8.26, -0.63, -14.2], ["Si", -8.24, -4.78, -5.46], ["Si", -6.98, -2.8, -16.41], ["Si", -3.58, -3.45, -14.39], ["Si", -8.21, -7.57, -5.43], ["Si", -9.54, -1.32, -9.86], ["Si", -13.1, -0.62, -7.64], ["Si", -10.77, -0.74, -12.09], ["Si", -11.85, -2.75, -9.84], ["Si", -8.3, -3.48, -7.65], ["Si", -10.84, -3.45, -12.05], ["Si", -9.49, -1.32, -3.26], ["Si", -10.71, 3.45, -14.23], ["Si", -10.63, -0.65, -5.45], ["Si", -11.87, -2.79, -3.27], ["Si", -5.82, 0.65, -14.24], ["Si", -10.72, -3.46, -5.44], ["Si", -14.29, -3.59, -9.75], ["Si", -14.27, -1.07, -9.82], ["Si", -5.99, -4.76, -7.69], ["Si", -3.56, -4.87, -12.07], ["Si", -4.81, -6.9, -9.86], ["Si", -13.03, -3.43, -7.64], ["Si", -15.46, -3.52, -12.06], ["Si", -14.25, -1.31, -3.28], ["Si", -3.5, -0.74, -14.21], ["Si", -3.49, -4.77, -5.49], ["Si", -2.37, -2.79, -16.51], ["Si", -10.65, 0.64, -14.25], ["Si", -15.48, -3.42, -5.47], ["Si", -4.67, -1.41, -9.88], ["Si", -8.37, -0.67, -7.65], ["Si", -5.95, -0.64, -12.06], ["Si", -7.2, -2.82, -9.85], ["Si", -3.5, -3.44, -7.68], ["Si", -6.18, -3.59, -12.03], ["Si", -4.73, -1.31, -3.27], ["Si", -5.95, 3.47, -14.22], ["Si", -5.88, -0.67, -5.47], ["Si", -7.1, -2.83, -3.27], ["Si", -1.09, 0.66, -14.25], ["Si", -5.98, -3.45, -5.47], ["Si", -7.16, 2.72, -9.88], ["Si", -10.71, 3.47, -7.66], ["Si", -8.2, 3.46, -12.06], ["Si", -9.48, 1.3, -9.85], ["Si", -5.89, 0.63, -7.65], ["Si", -8.37, 0.62, -12.03], ["Si", -7.11, 2.8, -3.29], ["Si", -10.72, 3.48, -1.07], ["Si", -8.25, 3.47, -5.46], ["Si", -9.48, 1.32, -3.27], ["Si", -5.87, 0.7, -1.11], ["Si", -8.35, 0.65, -5.46], ["Si", -4.06, -2.39, -12.13], ["Si", -11.84, 2.82, -9.85], ["Si", -3.6, -0.66, -7.65], ["Si", -1.12, -0.67, -12.07], ["Si", -2.39, -2.66, -9.91], ["Si", -10.63, 0.66, -7.65], ["Si", -13.17, 0.73, -12.06], ["Si", -11.86, 2.82, -3.26], ["Si", -3.59, -0.64, -1.09], ["Si", -1.12, -0.66, -5.48], ["Si", -2.35, -2.8, -3.28], ["Si", -8.21, 4.79, -14.23], ["Si", -13.1, 0.67, -5.44], ["Si", -2.3, 2.75, -9.85], ["Si", -5.96, 3.51, -7.66], ["Si", -3.49, 3.52, -12.05], ["Si", -4.72, 1.08, -9.86], ["Si", -1.11, 0.66, -7.66], ["Si", -3.51, 0.61, -12.05], ["Si", -9.46, -9.6, -9.87], ["Si", -13.07, -8.85, -7.72], ["Si", -10.61, -8.94, -12.08], ["Si", -4.73, 1.32, -3.29], ["Si", -1.11, 0.67, -1.09], ["Si", -3.6, 0.66, -5.49], ["Si", -4.74, 3.52, -9.84], ["Si", -11.79, -5.44, -16.46], ["Si", -15.45, -4.81, -14.26], ["Si", -12.94, -4.77, -18.63], ["Si", -7.02, 5.45, -9.83], ["Si", -10.73, -7.58, -14.3], ["Si", -5.8, 4.83, -11.99], ["Si", -13.55, -5.94, -7.65], ["Si", -11.93, -5.62, -9.74], ["Si", -15.59, -4.68, -7.68], ["Si", -13.15, -4.83, -11.94], ["Si", -14.18, -6.97, -9.86], ["Si", -10.62, -7.58, -7.67], ["Si", -13.1, -7.62, -12.06], ["Si", -9.44, 6.86, -9.84], ["Si", -8.36, -8.95, -14.25], ["Si", 1.29, 3.45, -12.06], ["Si", 0.04, 1.29, -9.87], ["Si", -8.25, 4.78, -7.66], ["Si", -10.72, 4.76, -12.04], ["Si", -16.57, -5.46, -9.89], ["Si", -8.36, -8.9, -7.67], ["Si", -5.89, -8.97, -12.08], ["Si", -7.08, -11.08, -9.88], ["Si", -15.43, -7.65, -7.64], ["Si", -10.73, 4.79, -5.46], ["Si", -14.14, -1.38, -16.42], ["Si", -5.91, -4.83, -14.25], ["Si", -5.89, -8.86, -5.48], ["Si", -4.71, -7.19, -16.46], ["Si", -12.96, -3.44, -14.18], ["Si", -15.41, -3.49, -18.64], ["Si", -7.17, -5.55, -16.48], ["Si", -10.72, -4.86, -14.27], ["Si", -8.18, -4.78, -18.64], ["Si", -9.52, -6.97, -16.49], ["Si", -5.89, -7.65, -14.25], ["Si", -1.18, 4.81, -12.07], ["Ta", -15.41, -6.15, -5.5], ["Ta", -9.41, -4.08, -16.41], ["Ta", -10.71, -6.2, -12.03], ["Ta", -8.3, -6.19, -7.68], ["Ta", -7.09, -8.27, -9.89], ["Ta", -10.63, -6.19, -5.41], ["Ta", -5.88, -2.08, -14.17], ["Ta", -13.15, -2.06, -11.96], ["Ta", -10.7, -2.09, -7.64], ["Ta", -9.57, -4.16, -9.85], ["Ta", -13.04, -2.05, -5.46], ["Ta", -8.3, 2.04, -14.23], ["Ta", -7.09, 0.0, -16.42], ["Ta", -5.96, -6.24, -12.06], ["Ta", -3.53, -6.16, -7.71], ["Ta", -5.92, -6.16, -5.53], ["Ta", -1.17, -2.06, -14.3], ["Ta", -11.89, 0.01, -16.46], ["Ta", -8.4, -2.13, -12.08], ["Ta", -5.94, -2.07, -7.68], ["Ta", -4.78, -4.09, -9.88], ["Ta", -8.31, -2.06, -5.46], ["Ta", -3.51, 2.05, -14.22], ["Ta", -4.73, -4.1, -3.29], ["Ta", -10.67, 2.04, -12.05], ["Ta", -8.29, 2.06, -7.65], ["Ta", -7.12, -0.06, -9.85], ["Ta", -10.67, 2.07, -5.46], ["Ta", -8.29, 2.08, -1.08], ["Ta", -7.11, -0.01, -3.28], ["Ta", -13.04, 2.08, -7.64], ["Ta", -11.89, 0.06, -9.85], ["Ta", -3.55, -2.06, -5.47], ["Ta", -10.64, 6.19, -14.22], ["Ta", -11.86, 0.01, -3.26], ["Ta", -5.85, 2.05, -12.02], ["Ta", -3.6, 2.07, -7.7], ["Ta", -2.32, -0.01, -9.83], ["Ta", -5.93, 2.06, -5.49], ["Ta", -10.65, -10.32, -7.67], ["Ta", -2.35, 0.01, -3.29], ["Ta", -8.24, 6.18, -12.03], ["Ta", -13.03, -6.15, -14.22], ["Ta", -15.44, -6.24, -12.08], ["Ta", -11.83, -8.31, -9.91], ["Ta", -1.14, 2.08, -12.07], ["Ta", 1.2, 2.06, -7.69], ["Ta", -9.43, 4.11, -9.86], ["Ta", -1.17, 2.06, -5.48], ["Ta", -17.79, -6.17, -7.66], ["Ta", -9.48, 4.13, -3.27], ["Ta", -5.84, -6.21, -18.62], ["Ta", -3.59, -6.21, -14.3], ["Ta", -14.18, -4.13, -16.43], ["Ta", -10.61, -6.14, -18.7], ["Ta", -8.3, -6.23, -14.27], ["Ta", -7.11, -8.32, -16.45]]}, "notes_on_the_results": {"doubts": ["In the relaxation up to 3 of a cell's atoms on sites moved by over 0.6 Å, so many of its defects may have changed their form, and the name says only how they began."]}, "run_times": ["relaxations with the learned potential PET-MAD, and not DFT, 4 runs (189 atoms): 24 to 110 s each on 4 vCPUs (AMD EPYC).", "PBEsol relaxation, in VASP, 4 runs (189 atoms): 572 to 1,328 s each on 32 vCPUs (AMD EPYC).", "r²SCAN single point with optical matrix elements, in VASP, 6 runs (189 atoms): 904 to 1,682 s each on 32 vCPUs (AMD EPYC, Intel Xeon).", "PBEsol single point with optical matrix elements, in VASP, 6 runs (189 atoms): 560 to 1,079 s each on 32 vCPUs (AMD EPYC, Intel Xeon).", "LDA single point with optical matrix elements, in VASP, 6 runs (189 atoms): 463 to 1,796 s each on 32 vCPUs (AMD EPYC)."]}